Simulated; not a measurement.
{"formula": "Tl3YPu2Se6", "space_group": "C2/m", "property": "orbital make-up of the electronic states", "method": {"name": "r²SCAN+rVV10, with Löwdin's projections of the states", "program": "our DFT code", "known_error": "In our tests on 61 crystals, our DFT code and VASP agreed within 0.05 eV on a centre and 1 point on a share nine times in ten, but another choice of orbitals often changes a share by 10 to 60% of itself, and typically moves a centre by 0.1 eV, or by 0.3 for an early metal's d and 0.7 for a metal's p."}, "notes": ["Our DFT code projects the states on free atoms' orbitals, made orthogonal by Löwdin's method, and our own script averages over energy, so counts and shares are approximate.", "A shell's centre is the mean energy of the middle 80% of its filled states, over all its element's atoms, and its marks are the means around their 10% and 90% points. Its count includes its share of the bonds, so a formally empty shell has one too.", "Energies are from the valence-band top, and states are counted down to −12 eV, or −17 for Tl 6s, Tl 6p, Y 4d, Pu 6d and Se 4p. A shell may have gaps between its marks, so its centre is a mean and needn't be a level. Weight in a distant band can pull a mark far out, and the centre too.", "In reality the 5f states of Pu are much changed by spin–orbit coupling and by correlation, which are left out, so their figures are only a rough guide.", "The shares of the highest filled and the lowest empty state are means over any states that are degenerate with them. Those within 0.3 eV can differ, since a flatter band nearby can outweigh that state.", "The rest of the states lies in shells that aren't named, such as most elements' outer s, or in no orbital, as between the atoms. Most metals' empty p shells aren't projected on, so their neighbours' counts and shares take in part of that weight.", "The d shells of Y and Pu are wide enough to take in part of the neighbours' states, so their weight in the filled states can be too high.", "These states are calculated without spin–orbit coupling, which would split Se 4p and Tl 6p.", "The remaining notes are on the crystal's structure and ground state.", "A partly filled 5f shell has several states in r²SCAN, and a calculation can end in one that is up to 0.1 eV per atom above the lowest, with another gap and another ranking of the magnetic orders.", "r²SCAN puts the filled 5f levels of plutonium too high and the empty ones too low, so the real gap may be much wider than r²SCAN's.", "With spin–orbit coupling a gap in r²SCAN+rVV10 is usually too narrow, so it needn't be nearer the real one than the gap without.", "r²SCAN+rVV10 can choose the wrong magnetic order, or give one to a crystal that really has none."], "caution": "The crystal's structure or ground state is in some doubt; see the notes after the results.", "structure": {"cell": {"a": 7.279, "b": 12.725, "c": 8.015, "beta": 107.89}, "sites": [["Tl", "2a", 0, 0, 0], ["Tl", "4g", 0, 0.3318, 0], ["Y", "2d", 0, 0.5, 0.5], ["Pu", "4h", 0, 0.1665, 0.5], ["Se", "4i", 0.2411, 0, 0.7088], ["Se", "8j", 0.2332, 0.3362, 0.7075]], "relaxed_in": "r²SCAN+rVV10", "starting_structure": "a calculated one from the Alexandria database"}, "values": {"filled_shells": {"Tl 6s": {"electrons_per_atom": 1.9, "centre_eV": -4.68, "lower_mark_eV": -6.1, "upper_mark_eV": -1.3}, "Tl 6p": {"electrons_per_atom": 0.9, "centre_eV": null, "lower_mark_eV": null, "upper_mark_eV": -1.9}, "Y 4d": {"electrons_per_atom": 1.7, "centre_eV": null, "lower_mark_eV": null, "upper_mark_eV": -1.3}, "Pu 6d": {"electrons_per_atom": 2.0, "centre_eV": null, "lower_mark_eV": null, "upper_mark_eV": -1.6}, "Pu 5f": {"electrons_per_atom": 5.3, "centre_eV": -0.57, "lower_mark_eV": -1.8, "upper_mark_eV": -0.1}, "Se 4p": {"electrons_per_atom": 4.5, "centre_eV": -2.45, "lower_mark_eV": -4.1, "upper_mark_eV": -1.3}}, "shares_within_0.3_eV_of_the_valence_band_top_percent": {"Pu 5f": 89, "Se 4p": 8, "Y 4d": 1, "Pu 6d": 1, "Tl 6p": 1, "the rest": 1}, "shares_within_0.3_eV_of_the_conduction_band_bottom_percent": {"Pu 5f": 88, "Se 4p": 6, "Tl 6p": 2, "Pu 6d": 2, "Y 4d": 1, "the rest": 1}, "shares_of_the_highest_filled_state_percent": {"Pu 5f": 62, "Se 4p": 31, "Y 4d": 2, "Pu 6d": 1, "Tl 6s": 1, "the rest": 2}, "shares_of_the_lowest_empty_state_percent": {"Pu 5f": 91, "Tl 6p": 4, "Se 4p": 2, "Pu 6d": 1, "Y 4d": 1, "the rest": 1}}, "ground_state": {"method": "r²SCAN+rVV10", "program": "our DFT code", "energy_above_hull_meV_per_atom": 0, "magnetic_order": "antiferromagnetic", "kind_of_order_is_decided_in_this_method": false}, "notes_on_the_results": {"notes": ["Part of Tl 6p lies far down, among the s bands, which pull its lower mark down to −12.5 eV, and can pull its centre too, which comes out at −4.32 eV, so neither is given as a value.", "Part of Y 4d lies far down, among the s bands, which pull its lower mark down to −10.9 eV, and can pull its centre too, which comes out at −3.22 eV, so neither is given as a value.", "Part of Pu 6d lies far down, among the s bands, which pull its lower mark down to −12.7 eV, and can pull its centre too, which comes out at −4.41 eV, so neither is given as a value.", "The remaining notes are on the crystal's structure and ground state.", "The ground state's moments on plutonium are the spins alone, without the orbital moments that spin–orbit coupling brings. The real moments on plutonium, and their order, may be quite different, or they may vanish.", "The ground state's band edges weren't searched for again with spin–orbit coupling, so its gap with that may be too wide."]}, "run_times": {"this_property": ["Our DFT code, r²SCAN+rVV10 single point with density of states (24 atoms, 36 k-points, 288-point k-mesh for the density of states, spin-polarised): 1.9 min on 16 vCPUs (AMD EPYC)."]}}